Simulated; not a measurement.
{"formula": "Ba3H2As4O14", "space_group": "C2/c", "property": "elastic stiffness", "method": {"name": "r²SCAN, from the stresses under strains of about 1% with the atoms relaxed, at 0 K", "program": "dft", "known_error": "In our tests of r²SCAN on semiconductors and insulators without moments, the bulk modulus was typically 6% from the measured one (167 crystals), and the shear modulus 4%, mostly too high (57)."}, "notes": ["The constants are the independent ones, in Voigt's notation, with x along a and y in the plane of a and b.", "The first three moduli are a polycrystal's, as Hill's means of Reuss's and Voigt's bounds, and they give the sound speeds and the Debye temperature. The hydrostatic bulk modulus is a single crystal's, in the limit of zero pressure. The minimum conductivity is Cahill's estimate of what vibrations alone would carry in the same solid fully disordered, at high temperature, and isn't the crystal's.", "An elastically stable crystal can still have unstable vibrations.", "The remaining notes are on the crystal's structure and ground state.", "The gap in r²SCAN is typically 20 to 30% too narrow, by our tests."], "values": {"bulk_modulus_GPa": 43.6, "shear_modulus_GPa": 22.2, "young_modulus_GPa": 57.0, "poisson_ratio": 0.28, "elastically_stable": true, "elastic_constants_GPa": {"C11": 91.2, "C12": 38.2, "C13": 29.4, "C22": 69.2, "C23": 20.6, "C33": 65.8, "C44": 16.5, "C55": 20.0, "C66": 33.5, "C15": 0.0, "C25": 2.6, "C35": -3.3, "C46": 4.3}, "density_g_per_cm3": 4.48, "hydrostatic_bulk_modulus_GPa": 42.4, "bulk_modulus_bounds_GPa": [42.4, 44.7], "shear_modulus_bounds_GPa": [21.3, 23.2], "universal_anisotropy_index": 0.51, "bulk_over_shear_modulus": 1.96, "young_moduli_along_x_y_z_GPa": [64.7, 51.5, 54.3], "linear_compressibilities_along_x_y_z_per_TPa": [3.65, 9.23, 10.7], "longitudinal_sound_speed_km_per_s": 4.04, "transverse_sound_speed_km_per_s": 2.23, "mean_sound_speed_km_per_s": 2.48, "debye_temperature_K": 299, "minimum_lattice_thermal_conductivity_W_per_m_K": 0.77}, "structure": {"cell": {"a": 12.058, "b": 8.358, "c": 14.387, "beta": 106.61}, "sites": [["Ba", "4e", 0, 0.1131, 0.25], ["Ba", "8f", 0.2292, 0.4926, 0.4499], ["H", "8f", 0.2449, 0.2388, 0.774], ["As", "8f", 0.013, 0.2238, 0.5372], ["As", "8f", 0.1639, 0.4594, 0.6919], ["O", "8f", 0.034, 0.4107, 0.6078], ["O", "8f", 0.0637, 0.0757, 0.6155], ["O", "8f", 0.0936, 0.2396, 0.4605], ["O", "8f", 0.1288, 0.2429, 0.0099], ["O", "8f", 0.1472, 0.371, 0.2465], ["O", "8f", 0.1859, 0.3165, 0.7832], ["O", "8f", 0.2276, 0.051, 0.3565]], "relaxed_in": "r²SCAN", "starting_structure": "a calculated one from the Materials Project"}, "ground_state": {"method": "r²SCAN", "program": "dft", "energy_above_hull_meV_per_atom": 9, "magnetic_order": "none"}, "run_times": {"this_property": ["r²SCAN relaxation in a fixed cell for the elastic constants, 9 runs (46 atoms, 30 k-points): from 37 s (8 steps) to 96 s (9 steps) on 16 vCPUs, summing to 10 min."]}}